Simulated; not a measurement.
{"formula": "Mn9Au31", "space_group": "P4/m", "property": "Mössbauer parameters", "of": {"nucleus": "197Au"}, "method": {"name": "r²SCAN", "program": "dft", "known_error": "Those of linear gold(I) were 11 to 38% too small, and those of square-planar gold(III) up to 1.9 mm/s off, most of all where the measured one is near zero. These runs use the DFT code's usual PAW data, as the ground state did."}, "notes": ["The hyperfine field rests on the calculated magnetic order, leaves out its orbital and dipolar parts, which can be as large, and isn't given as a value. It has hardly been tested at this nucleus, and may be several times off.", "Spin–orbit coupling is left out, which can move the gradients at and beside Au. In our tests it moved some heavy elements' by next to nothing, and Bi's in Bi₂Se₃ by over half.", "The gradients are those of the magnetic state, whose order, uneven filling of the orbitals or slight distortion can give a site a gradient or an asymmetry that the structure's symmetry forbids.", "Where the asymmetry is near 1, the signs and Vzz's axis say little.", "The remaining notes are on the crystal's structure and ground state.", "r²SCAN can give a metal moments that are too large, or that the real one lacks, and can choose the wrong order."], "caution": "Some of these results are doubtful; see the notes after them.", "values": {"sites": {"Au1": {"isomer_shift_mm_per_s": null, "quadrupole_splitting_mm_per_s": -0.76, "Vzz_1e21_V_per_m2": -7.12, "asymmetry": 0, "Vzz_axis": "along c", "contact_hyperfine_field_T": null}, "Au2": {"isomer_shift_mm_per_s": null, "quadrupole_splitting_mm_per_s": -1.02, "Vzz_1e21_V_per_m2": -9.54, "asymmetry": 0.14, "Vzz_axis": "at right angles to c", "contact_hyperfine_field_T": null}, "Au3": {"isomer_shift_mm_per_s": null, "quadrupole_splitting_mm_per_s": -0.44, "Vzz_1e21_V_per_m2": -4.1, "asymmetry": 0.32, "Vzz_axis": "at right angles to c", "contact_hyperfine_field_T": null}, "Au4": {"isomer_shift_mm_per_s": null, "quadrupole_splitting_mm_per_s": 0.47, "Vzz_1e21_V_per_m2": 3.85, "asymmetry": 0.98, "contact_hyperfine_field_T": null}, "Au5": {"isomer_shift_mm_per_s": null, "quadrupole_splitting_mm_per_s": 0.43, "Vzz_1e21_V_per_m2": 3.95, "asymmetry": 0.29, "Vzz_axis": "at right angles to c", "contact_hyperfine_field_T": null}, "Au6": {"isomer_shift_mm_per_s": null, "quadrupole_splitting_mm_per_s": -0.49, "Vzz_1e21_V_per_m2": -4.37, "asymmetry": 0.65, "Vzz_axis": "at right angles to c", "contact_hyperfine_field_T": null}, "Au7": {"isomer_shift_mm_per_s": null, "quadrupole_splitting_mm_per_s": 0.3, "Vzz_1e21_V_per_m2": 2.85, "asymmetry": 0.07, "Vzz_axis": "at right angles to c", "contact_hyperfine_field_T": null}, "Au8": {"isomer_shift_mm_per_s": null, "quadrupole_splitting_mm_per_s": 0.39, "Vzz_1e21_V_per_m2": 3.18, "asymmetry": 0.97, "Vzz_axis": "at right angles to c", "contact_hyperfine_field_T": null}, "Au9": {"isomer_shift_mm_per_s": null, "quadrupole_splitting_mm_per_s": -0.8, "Vzz_1e21_V_per_m2": -7.41, "asymmetry": 0.39, "Vzz_axis": "at right angles to c", "contact_hyperfine_field_T": null}}}, "structure": {"cell": {"a": 12.986, "c": 4.034}, "sites": [["Mn", "1a", 0, 0, 0], ["Mn", "4j", 0.2975, 0.3981, 0], ["Mn", "4k", 0.0502, 0.6517, 0.5], ["Au", "1c", 0.5, 0.5, 0], ["Au", "2e", 0, 0.5, 0], ["Au", "4j", 0.0986, 0.3027, 0], ["Au", "4j", 0.0987, 0.7989, 0], ["Au", "4j", 0.1994, 0.5997, 0], ["Au", "4k", 0.048, 0.1491, 0.5], ["Au", "4k", 0.1503, 0.4506, 0.5], ["Au", "4k", 0.2532, 0.2518, 0.5], ["Au", "4k", 0.3509, 0.5479, 0.5]], "relaxed_in": "r²SCAN", "starting_structure": "a measured one from the Crystallography Open Database"}, "ground_state": {"method": "r²SCAN", "program": "dft", "energy_above_hull_meV_per_atom": 6, "magnetic_order": "antiferromagnetic"}, "notes_on_the_results": {"notes": ["The parameters are for atoms at rest. Velocities are for the γ ray of 77.3 keV. The splitting has the sign of eQVzz, for the ground level's tabulated quadrupole moment Q of +547 mb (Stone, IAEA, INDC(NDS)-0833, 2021). A site's number counts its element's sites in the structure's order.", "At Au1 the isomer shift comes out as +0.98 mm/s.", "At Au1 the calculation gives a contact hyperfine field of zero.", "At Au2 the isomer shift comes out as +0.99 mm/s.", "At Au2 the calculation gives a contact hyperfine field of zero.", "At Au3 the isomer shift comes out as +0.61 mm/s.", "At Au3 the calculation gives a contact hyperfine field of size 91.7 T.", "At Au4 the isomer shift comes out as +0.65 mm/s.", "At Au4 the asymmetry is so near 1 that the quadrupole splitting and Vzz have no sign.", "At Au4 the calculation gives a contact hyperfine field of size 95.8 T.", "At Au5 the isomer shift comes out as +1.02 mm/s.", "At Au5 the calculation gives a contact hyperfine field of size 61.3 T.", "At Au6 the isomer shift comes out as +0.62 mm/s.", "At Au6 the calculation gives a contact hyperfine field of size 102.6 T.", "At Au7 the isomer shift comes out as +0.98 mm/s.", "At Au7, a coarser mesh of k-points changes the quadrupole splitting by 0.03 mm/s.", "At Au7 the calculation gives a contact hyperfine field of size 54.1 T.", "At Au8 the isomer shift comes out as +0.76 mm/s.", "At Au8, a coarser mesh of k-points changes the quadrupole splitting by 0.02 mm/s.", "At Au8 the calculation gives a contact hyperfine field of size 82.7 T.", "At Au9 the isomer shift comes out as +1.14 mm/s.", "At Au9 the calculation gives a contact hyperfine field of size 13.7 T.", "By Löwdin's projections in the DFT code, Au1's d orbitals hold 9.75 electrons, and dxy + dx²−y² − (dxz + dyz)/2 − dz² is 0.00, with z along the axis of Vzz; Au2's d orbitals hold 9.75 electrons, and dxy + dx²−y² − (dxz + dyz)/2 − dz² is 0.00, with z along the axis of Vzz; Au9's d orbitals hold 9.74 electrons, and dxy + dx²−y² − (dxz + dyz)/2 − dz² is 0.00, with z along the axis of Vzz. These counts move charge from anions to cations, so they compare only between sites with like neighbours, and to about 0.03 electron. A positive imbalance makes Vzz more positive, but uneven p orbitals, which aren't counted, often outweigh it.", "The isomer shift is against a source in Pt, from the density at the nucleus by a straight line that is fitted to the measured shifts of 12 sites. It misses those by nearly a fifth of their range, so the shift isn't given as a value.", "The remaining notes are on the crystal's structure and ground state.", "Its volume ends 7% larger than in the measured structure from which it began, which is beyond the usual error."]}, "run_times": {"this_property": ["r²SCAN single point with electric field gradients (80 atoms, 72 k-points, spin-polarised): 13 min on 60 vCPUs (Intel Xeon).", "r²SCAN single point with electric field gradients on a coarser k-mesh as a check (80 atoms, 40 k-points, spin-polarised): 5.3 min on 16 vCPUs (Intel Xeon).", "r²SCAN single point (80 atoms, 64 k-points, spin-polarised): 16 min on 32 vCPUs (AMD EPYC).", "Together these used 23 vCPU-hours."]}}